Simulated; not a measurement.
{"formula": "CaIn3Ga", "space_group": "C2/m", "property": "plasma frequency and Fermi velocity", "method": {"name": "r²SCAN", "program": "Our DFT code and BoltzTraP2 26.3.1", "known_error": "In our tests on 28 metals, its plasma frequencies missed the measured ones by 13% in the median and were mostly too high, most of all in the magnets Fe and FeSn, at 1.7 and 2.6 times the measured."}, "notes": ["BoltzTraP2 interpolated the bands from 5441 irreducible k-points. The sums over the Fermi surface are at 300 K, without spin–orbit coupling. The plasma frequency is Drude's, unscreened. All electrons are taken to have one mean free path λ, which isn't calculated. Correlations that make electrons heavier are left out."], "caution": "The crystal's structure or ground state is in some doubt; see the notes after the results.", "structure": {"cell": {"a": 14.741, "b": 4.898, "c": 7.27, "beta": 107.33}, "sites": [["Ca", "4i", 0.1263, 0, 0.4705], ["In", "4i", 0.074, 0, 0.9009], ["In", "4i", 0.2767, 0, 0.1956], ["In", "4i", 0.3467, 0, 0.8146], ["Ga", "4i", 0.4791, 0, 0.3122]], "relaxed_in": "r²SCAN", "starting_structure": "a calculated one from the Alexandria database"}, "values": {"plasma_frequency_eV": 5.08, "rms_fermi_velocity_1e5_m_per_s": 8.29, "resistivity_times_mean_free_path_1e-16_ohm_m2": 17.0, "lowest_plasma_frequency_eV": 3.45, "highest_plasma_frequency_eV": 6.07, "resistivity_times_mean_free_path_along_best_axis_1e-16_ohm_m2": 12.7, "resistivity_times_mean_free_path_along_worst_axis_1e-16_ohm_m2": 33.1}, "ground_state": {"method": "r²SCAN", "program": "our DFT code", "energy_above_hull_meV_per_atom": 85, "magnetic_order": "none"}, "repeats": [{"of": "a sum over the Fermi surface", "report": ["Fermi surface at 300 K, on the structure that our DFT code relaxed, by BoltzTraP2 on VASP's bands in r²SCAN without spin–orbit coupling.", "The plasma frequency is 6.07 eV at 3° from a, 5.35 along b and 3.45 at 3° from the normal to the ab plane, with a root mean square of 5.08. The root-mean-square velocity is 8.30 × 10⁵ m/s. On its own k-mesh and at 300 K, this sum has 0.36 states per eV and atom at the Fermi level.", "With one mean free path for all electrons, the resistivity times that path is 12.7 × 10⁻¹⁶ Ω m² at 3° from a, 14.8 along b and 33.2 at 3° from the normal to the ab plane, with a harmonic mean of 17.0.", "Each run chooses its own uniform k-mesh, which here has 21,168 points, so part of any difference from another run may be the mesh's."], "run_times": {"this_calculation": ["BoltzTraP2, band interpolation and Boltzmann transport, 4 runs (10 atoms): from 7 s (5 bands, 88 irreducible k-points) to 35 s (6 bands, 2,018 irreducible k-points) on 4 vCPUs, summing to 56 s.", "BoltzTraP2, band interpolation and Boltzmann transport (10 atoms, 6 bands, 5,441 irreducible k-points): 74 s on 32 vCPUs (AMD EPYC)."]}}], "notes_on_the_results": {"notes": ["The plasma frequency is 6.07 eV at 3° from a, 5.36 along b and 3.45 at 3° from the normal to the ab plane, with a root mean square of 5.08. On their own k-mesh, these sums have 0.36 states per eV and atom at the Fermi level.", "The resistivity times λ is 12.7 × 10⁻¹⁶ Ω m² at 3° from a, 14.8 along b and 33.1 at 3° from the normal to the ab plane, with a harmonic mean of 17.0.", "The remaining notes are on the crystal's structure and ground state.", "Started from a learned potential's guess instead, DFT relaxes the crystal into another form, with space group C2/m and 25.87 Å³ per atom, which is 35 meV per atom lower, and which the energy above the hull doesn't count."]}, "run_times": {"this_property": ["Our DFT code, r²SCAN single point with band energies, 11 runs (10 atoms, 200 k-points): from 14 s (bands at 88 k-points) to 68 s (bands at 2,018 k-points) on 16 vCPUs (AMD EPYC), summing to 5.4 min.", "BoltzTraP2, band interpolation and Boltzmann transport, 4 runs (10 atoms): from 6 s (5 bands, 88 irreducible k-points) to 22 s (6 bands, 2,018 irreducible k-points) on 4 vCPUs (AMD EPYC), summing to 43 s.", "BoltzTraP2, band interpolation and Boltzmann transport (10 atoms, 6 bands, 5,441 irreducible k-points): 1.8 min on 32 vCPUs (AMD EPYC).", "Together these used 2.4 vCPU-hours."]}}